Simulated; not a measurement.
{"formula": "BiFeO3", "space_group": "R-3c", "property": "relaxed structure and formation energy", "method": {"name": "r²SCAN+U (U = 2.5 eV on Fe)", "program": "dft", "known_error": "On oxides and halides with a U in our tests, it missed measured formation enthalpies by 0.03 eV per atom and volumes by 1% on average. Its competing phases and elements may have used any of our builds. Put on one zero, their energies agreed within 0.13 meV per atom in nine of ten, but about one magnetic run in fifty ended in another state."}, "notes": ["A learned potential took the relaxation's first steps, and DFT finished it. No distortion of lower symmetry was looked for, except any that an order of spins or orbitals brings, so the crystal may be unstable against one.", "The values with spin–orbit coupling rest on a further run, with no atom moved and the spins started along c. All the others leave it out. In our tests on four compounds of Pb, formation energies lay 0.12 eV per atom below measured enthalpies on average without the coupling, and 0.03 below with it.", "The hull is built from a list of measured and predicted phases of these elements, in the same method. Most of those were relaxed by a learned potential and then loosely by DFT, which in a few left the potential's cell as it was.", "The energies of the metals with a U, and of O₂, F₂ and Cl₂, each have a shift that is fitted to measured formation enthalpies.", "The formation energy is relative to rhombohedral Bi, Fe's fitted energy and O₂'s fitted energy.", "In our tests on oxides, the gap in r²SCAN with a U missed measured ones by 0.5 eV on average, and was about as often too wide as too narrow.", "With spin–orbit coupling a gap in r²SCAN+U is usually too narrow, so it needn't be nearer the real one than the gap without.", "r²SCAN+U can choose the wrong magnetic order, or give one to a crystal that really has none."], "values": {"formation_energy_eV_per_atom": -1.472, "energy_above_hull_meV_per_atom": 65, "band_gap_eV": 2.06, "gap_is_direct": false, "least_direct_gap_eV": 2.1, "density_g_per_cm3": 8.68, "volume_Å3_per_atom": 11.97, "magnetic_order": "antiferromagnetic", "kind_of_order_is_decided_in_this_method": true, "net_moment_μB_per_formula_unit": 0.0, "formation_energy_with_spin_orbit_eV_per_atom": -1.374, "band_gap_with_spin_orbit_eV": 1.84, "dimensions_of_bonding": 3, "is_polar": false, "nearest_neighbours_Å": {"Fe–O": 2.01, "Bi–O": 2.32}, "neighbours": {"Bi": "9 O (3 at 2.32 and 6 at 2.78 Å) [3 more O at 3.26 Å]", "Fe": "6 O at 2.01 Å [FeO₆ octahedron]", "O": "2 Fe at 2.01 Å (153° apart) and 3 Bi (1 at 2.32 and 2 at 2.78 Å)"}, "shortest_distances_of_other_pairs_Å": {"Bi–Fe": 3.33, "Bi–Bi": 3.91, "Fe–Fe": 3.91}, "lowest_mixture_of_other_formulas": [{"formula": "Bi2O3", "space_group": "P2_1/c", "share_of_atoms": 0.5, "formation_energy_eV_per_atom": -1.373, "structure_is_from": "the Materials Project"}, {"formula": "Fe2O3", "space_group": "R-3c", "share_of_atoms": 0.5, "formation_energy_eV_per_atom": -1.703, "structure_is_from": "the Materials Project"}], "energy_above_that_mixture_meV_per_atom": 65}, "measured": ["Measured on BiFeO3 (phase not stated): density 8.38 g/cm³ (ceramic, X-ray density, nominal composition, minor impurity phases present, X-ray diffraction).", "Measured on BiFeO3 (R3c): density 8.31 g/cm³ (polycrystal, pycnometer).", "Measured on BiFeO3 (perovskite): saturation moment per atom 0.01 μB (in a saturating field, 5 K, weak ferromagnetism of canted antiferromagnet, epitaxial film, SQUID magnetometry).", "Measured on FeBiO3 (R3c): volume 12.36 Å³/atom (296 K, diffraction).", "Measured on FeBiO3 (R3c): volume 12.46 Å³/atom (298 K, diffraction).", "Measured on FeBiO3 (R3c): volume 12.48 Å³/atom (diffraction)."], "structure": {"cell": {"a": 5.582, "c": 13.308}, "sites": [["Bi", "6a", 0, 0, 0.25], ["Fe", "6b", 0, 0, 0], ["O", "18e", 0.4163, 0, 0.25]], "relaxed_in": "r²SCAN+U (U = 2.5 eV on Fe)", "before_relaxation": {"source": "a calculated one from the Open Quantum Materials Database", "space_group": "R-3c", "cell": {"a": 5.582, "c": 13.227}, "sites": [["Bi", "6a", 0, 0, 0.25], ["Fe", "6b", 0, 0, 0], ["O", "18e", 0.4175, 0, 0.25]]}}, "notes_on_the_results": {"notes": ["Through its 9 O, Bi shares faces with 2 Fe, edges with 6 Bi and 6 Fe, and corners with 6 Bi. Through its 6 O, Fe shares faces with 2 Bi, edges with 6 Bi, and corners with 6 Fe (Fe–O–Fe 153°).", "Another structure of this formula, a measured one (COD 2102909) in space group R3c, lies 62 meV per atom below the crystal. That structure has a formation energy of −1.534 eV per atom and 12.5 Å³ per atom, and is listed with 10 atoms in its primitive cell. On its own mesh of k-points, that structure's gap is 2.6 eV in r²SCAN+U (a full calculation may find another magnetic order, and a gap that differs by about 1 eV).", "Occupations of the d shells' natural orbitals, out of 1 for each spin, with U = 2.5 eV on Fe: Fe, majority 1.00 × 3, 0.99 × 2 and minority 0.27 × 2, 0.10 × 2, 0.09.", "The band gap is indirect, from a point near k = (0.17, 0.15, 0.94) to the zone-boundary point k = (0, 0, 1.5). The least direct gap lies at the zone-boundary point k = (0, 0, 1.5). Here k is in the reciprocal axes of the conventional cell."]}, "run_times": {"relaxation_and_ground_state": ["The learned potential PET-OMat, first guess at the structure, which DFT may not use (10 atoms): 6 s on 4 vCPUs (AMD EPYC).", "r²SCAN+U single point, 13 runs: from 5 s (10 atoms, 98 k-points, spin-polarised, light settings) to 20 s (10 atoms, 80 k-points, spin-polarised) on 4 vCPUs, summing to 2.5 min.", "r²SCAN+U relaxation (10 atoms, 80 k-points, spin-polarised, 5 steps): 13 s on 4 vCPUs (Intel Xeon).", "r²SCAN+U relaxation (10 atoms, 80 k-points, spin-polarised, 5 steps): 8 s on 16 vCPUs (AMD EPYC).", "r²SCAN+U single point with band energies, 3 runs (10 atoms, 7×7×7 k-mesh, spin-polarised): from 8 s (bands at 71 k-points) to 12 s (bands at 60 k-points) on 16 vCPUs, summing to 30 s.", "r²SCAN+U single point with band energies (10 atoms, 4×4×4 k-mesh, bands at 16 k-points, spin-polarised): 9 s on 4 vCPUs (Intel Xeon).", "r²SCAN+U+SOC single point with band energies, 2 runs (10 atoms, 4×4×4 k-mesh): 8 s (bands at 16 k-points) and 10 s (with a search for the band edges over many further k-points) on 16 vCPUs (AMD EPYC).", "Together these used 27 vCPU-minutes."]}}